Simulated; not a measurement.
{"formula": "Ca2RhPdN", "space_group": "P4/mmm", "property": "plasma frequency and Fermi velocity", "method": {"name": "r²SCAN", "program": "The DFT code and BoltzTraP2 26.3.1", "known_error": "In our tests on 28 metals, its plasma frequencies missed the measured ones by 13% in the median and were mostly too high, most of all in the magnets Fe and FeSn, at 1.7 and 2.6 times the measured."}, "notes": ["BoltzTraP2 interpolated the bands from 210 irreducible k-points. The sums over the Fermi surface are at 300 K, without spin–orbit coupling. The plasma frequency is Drude's, unscreened. All electrons are taken to have one mean free path λ, which isn't calculated. Correlations that make electrons heavier are left out."], "values": {"plasma_frequency_eV": 4.34, "rms_fermi_velocity_1e5_m_per_s": 5.68, "resistivity_times_mean_free_path_1e-16_ohm_m2": 15.6, "lowest_plasma_frequency_eV": 2.74, "highest_plasma_frequency_eV": 6.44, "resistivity_times_mean_free_path_along_best_axis_1e-16_ohm_m2": 7.6, "resistivity_times_mean_free_path_along_worst_axis_1e-16_ohm_m2": 33.2}, "structure": {"cell": {"a": 4.966, "c": 3.745}, "sites": [["Ca", "2e", 0, 0.5, 0.5], ["Rh", "1a", 0, 0, 0], ["Pd", "1c", 0.5, 0.5, 0], ["N", "1b", 0, 0, 0.5]], "relaxed_in": "r²SCAN", "starting_structure": "a calculated one from the Alexandria database"}, "ground_state": {"method": "r²SCAN", "program": "dft", "energy_above_hull_meV_per_atom": 54, "magnetic_order": "none"}, "notes_on_the_results": {"notes": ["The plasma frequency is 2.74 eV in the ab plane and 6.44 along c, with a root mean square of 4.34. On their own k-mesh, these sums have 0.41 states per eV and atom at the Fermi level.", "The resistivity times λ is 33.2 × 10⁻¹⁶ Ω m² in the ab plane and 7.60 along c, with a harmonic mean of 15.6."]}, "run_times": {"this_property": ["r²SCAN single point with band energies, 3 runs (5 atoms, 448 k-points): from 11 s (bands at 90 k-points) to 15 s (bands at 320 k-points) on 4 vCPUs (AMD EPYC), summing to 38 s.", "BoltzTraP2, band interpolation and Boltzmann transport, 2 runs (5 atoms, 6 bands): 6 s (210 irreducible k-points) and 8 s (90 irreducible k-points) on 4 vCPUs (AMD EPYC).", "Together these used 3.5 vCPU-minutes."]}}